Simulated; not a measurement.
{"film": "amorphous InGaZnO₄", "defect": "one F in place of an O", "series": "F atoms in place of O in amorphous InGaZnO₄, from site to site", "method": "Plane-wave PAW DFT in our DFT code, at the one k-point (¼, ¼, ¼) and at the film's own fixed lattice. r²SCAN found the structures, with the middle of a smooth cutoff at 330 eV in the searches and then at 540 eV. HSE06, DD-PBE0 and HISS are single points at those structures, at 510 eV. DD-PBE0 has 1/ε∞ = 0.276 of exact exchange, by the film's calculated ε∞, and HISS is a double range-separated hybrid. An even number of electrons was relaxed without spin, and then tested for a lower magnetic state in r²SCAN, but not in the hybrids. \"HSE06, relaxed\" is no single point, but has each structure converged again in HSE06. At each charge DFT relaxed starting structures about the site. Where a first round of those gave a form of the wanted sort, with an even number of electrons, a learned potential proposed more. The lowest form of that sort was taken, which needn't be the lowest in the cell. Where hops were searched, it then settled, step by step, into any lower minimum that it reaches with its charge kept, either over less than 0.2 eV or, if that minimum is no hop away, by a way no higher than its lowest hop. The film wasn't annealed about it. At +1 it's the ion F⁻ at the chosen O's site, or within 2.5 Å of it. At −1, r²SCAN searched for a form that traps two further electrons on metals, of which one lies within 4.2 Å of that site or of the ion. Where there is none, or the level (+1/−1) lies over the conduction edge, it's a shallow donor as far as this search shows, and any such trap is at most metastable. Its starts had the ion at or beside its site, so that form and level are for an ion that has had no time to diffuse away. Parting into a neutral vacancy and a distant ion is often lower, and is estimated apart, where both were calculated. That adds the vacancy's formation energy to that of the added ion that is its cell's lowest in r²SCAN, with no interaction or barrier. Charge 0 wasn't searched, since all three traps of one electron that we tested gave it to the band in a larger cell. A formation energy has the Fermi level at the same method's conduction edge, counts F from ½F₂ and O from ½O₂ at rest, and has Kumagai and Oba's correction for a charge's images. A level (q/q′) is the Fermi level at which those charges' lowest forms tie. Unless they say otherwise, levels are counted from the same method's conduction edge in the perfect cell, with its atoms at rest, so a positive one is in the band. The valence edge is that cell's highest filled level, and a level under it means that the holes would rather be in the band. Two charges' forms may lie at different places, and what is calculated from both then includes the energy of that move. The edges are from a 2×2×2 mesh through Γ. Electrons that spread over more than a quarter of the atoms are the band's, and give no value. Atoms' charges and spins, lengths and harmonic wavenumbers are r²SCAN's, the last with all but the defect's own atoms held. A free energy adds the ideal gases, those atoms' modes and an O₂'s spin states, less the chosen O's three modes for each O of the film that those atoms include or replace, and no other change in the film's vibrations or edges. To see whether the glass itself had relaxed, each of r²SCAN's forms was undone and relaxed, which can miss a gain. A form one hop away wasn't, and may include one. It's the end of a hop that was recorded, and others may end lower. In, Ga and Zn count as bonded to O, F or N within 2.65, 2.35 and 2.5 Å, and to Cl within 0.35 more. Two anions are bonded within 2.1 Å, or 2.3 with Cl. A metal's count of O leaves out an added O₂. Its bond to O is broken or made if it passes that length by 0.15 Å on both sides. Coordinates are in Å from the middle of the defect's anions, or from the O that has most of a lone hole, as are a form's distances to the chosen site and to other forms. The film's change leaves out any atom that is added or taken out, with its bonds.", "film's_making": "The film is modelled by 8 cubic, periodic and stoichiometric cells of 168 atoms, with no surface and no hydrogen of their own. A learned potential cooled each from a melt, at 10 K/ps from 1,900 to 700 K, at no pressure. r²SCAN relaxed the cells to zero pressure, though a cube keeps a shear stress of about 1 GPa, and aged them: it put a vacancy (neutral, and +2) or a proton at each O, or a hydride beside each metal atom, relaxed, undid that and relaxed again, and kept any form that was over 0.04 eV lower with no O–O or metal–metal bond. A wider search can still find lower ones. A sputtered or ALD film isn't made so, and its structure may differ.", "known_errors": "At 30 sites of ten such defects in three compositions, r²SCAN's search was repeated with up to twice the starts and other random shakes. Of their 55 forms, 51 kept their energy within 0.05 eV. The other four differed by 0.3 to 0.5 eV (20 to 35% of r²SCAN's mean gap), two each way, so a search can miss a lower form. The two that fell were among the five traps beside F or Cl, so the level (+1/−1) may well be too high, there by 0.15 eV. In cells four times as large, relaxed again in r²SCAN at the lower cutoff and with no new search, 55 formation energies moved by 0.13 eV, and 39 levels by 0.12 (root mean squares; both about 9% of that gap). Those of charged added O, of two holes and of two trapped electrons moved by up to 0.5. At the same structures, 16 r²SCAN levels differed in VASP by 0.04 eV, and 47 formation energies by 0.08 (root mean squares; 3 and 6% of that gap). From each method's conduction edge, 27 two-electron levels of added O, and of N, F or Cl in an O's place, lay on average 0.60 eV higher in r²SCAN than in the RPA with G₀W₀'s edge, and 0.42 higher in HSE06 (20 and 14% of G₀W₀'s gap). DD-PBE0's and HISS's differed from the RPA's by 2 and 4% of it (root mean squares).", "lab_check": "No energy or level of this defect in an amorphous film was compared with a measurement, so those and their trends with composition are unchecked. In crystals, the enthalpies of making ZnF₂ and GaF₃ from their metals' oxides and F₂, with O₂ given off, were compared with measured ones, at 298 K and with r²SCAN's harmonic modes. HSE06's were 2.5% off (0.05 eV for each F; a root mean square), within our bar of 0.2 eV, r²SCAN's and DD-PBE0's 3%, and HISS's 6%. In crystalline In₂O₃ and ZnO, r²SCAN's search found no form that traps further electrons. That agrees with measured films of In₂O₃ and (Mg,Zn)O, in which F is a shallow donor, though most of their F gives no carrier. HSE06's gap of amorphous InGaZnO₄ is 21% under measured ones, and DD-PBE0's and HISS's are 8 to 9% over.", "cell": {"atoms": "In24 Ga24 Zn24 O96", "side_Å": 12.75, "film's_density_g/cm³": 5.84}, "site": "cell 6, site 132 (GaZn3), an O that was chosen at random, apart from its cell's others", "that_O_in_the_perfect_film": {"its_metals_(and_how_many_O_each_has)": "Ga at 1.92 Å (5 O), Zn at 1.94 Å (4 O), Zn at 1.99 Å (4 O), Zn at 2.06 Å (4 O)", "Bader_charge_e": -1.29, "electron's_potential_energy_over_the_mean_at_O_eV": -0.54, "atoms_within_3.5_Å_of_it_xyz": "O 0.00 0.00 0.00; Ga -0.41 1.58 1.00; Zn -1.68 -0.97 -0.12; Zn 0.06 0.57 -1.90; Zn 1.36 -1.39 0.68; O -2.27 1.79 0.29; O 1.56 1.39 2.06; O -1.12 0.88 2.57; O 0.69 -1.56 2.51; O -0.12 -1.01 -2.93; O 0.31 3.11 0.18; O 1.42 -2.77 -0.78; O -1.51 1.74 -2.28; O 1.27 2.06 -2.22; O -1.52 -2.72 -1.07; O 3.23 -0.60 0.71; In -1.42 -1.24 2.89"}, "cell's_gap_eV": {"r²SCAN": 1.39, "HSE06": 2.47, "DD-PBE0": 3.43, "HISS": 3.43, "HSE06, relaxed": 2.52}, "calculated_static_permittivity_in_the_correction": 13.1, "charges": [{"charge": "+1", "starting_structures": "26", "it_is": "a fluoride ion", "its_anions": [{"atom": "F", "its_metals_(and_how_many_O_each_has)": "Ga at 1.97 Å (4 O), Zn at 1.98 Å (3 O)", "Bader_charge_e": -0.79}], "from_the_chosen_site_Å": 0.07, "film's_change": {"furthest_move": "Zn by 0.58 Å", "move_over_0.5_Å": "2 Zn and 1 O", "bonds_broken": "1 Zn–O", "bonds_made": "2 Zn–O"}, "atoms_within_3.5_Å_xyz": "F 0.00 0.00 0.00; Ga -0.45 1.61 1.03; Zn -1.65 -1.08 -0.18; Zn 0.14 0.55 -2.48; Zn 1.68 -1.84 0.99; O -2.24 1.67 0.28; O -1.08 0.80 2.56; O 1.57 1.31 2.05; O -0.09 -1.25 -2.76; O 0.31 3.08 0.21; O 0.73 -1.60 2.64; O -1.46 1.69 -2.30; O 1.32 2.05 -2.23; O 1.48 -2.87 -0.71; O -1.49 -2.82 -1.06; In -1.41 -1.32 2.89; O 3.32 -0.68 0.76; O -3.20 -0.54 -1.26", "its_own_atoms'_wavenumbers_cm⁻¹": [367, 314, 177], "formation_energy_eV": {"r²SCAN": -0.49, "HSE06": -0.32, "DD-PBE0": 0.07, "HISS": -0.01, "HSE06, relaxed": -0.29}, "of_which_the_images'_correction_in_r²SCAN_eV": 0.1, "to_add_for_a_free_energy_eV": {"against": "1 bar of F₂ and 0.2 bar of O₂", "100 °C": -0.08}}, {"charge": "−1", "starting_structures": "42, of which 32 shared their charge with a band, or had no bond to hold it", "it_is": "a fluoride ion, with two electrons trapped near it", "its_anions": [{"atom": "F", "its_metals_(and_how_many_O_each_has)": "Ga at 1.97 Å (4 O), Zn at 2.09 Å (3 O), Zn at 2.21 Å (2 O)", "Bader_charge_e": -0.81}], "trapped_electrons": {"of_the_highest_filled_level": "Zn with 2 O has 21% (and gains 0.49 e), In with 4 O has 18% (and gains 0.53 e)", "closest_of_those_metals": "Zn–In at 2.54 Å, against 3.03 in the perfect film"}, "from_the_chosen_site_Å": 0.19, "film's_change": {"furthest_move": "O by 1.70 Å", "move_over_0.5_Å": "1 O and 1 Zn", "bonds_broken": "1 In–O and 1 Zn–O", "bonds_made": "1 In–O, 1 Ga–O and 1 Zn–O"}, "atoms_within_3.5_Å_xyz": "F 0.00 0.00 0.00; Ga -0.45 1.55 1.13; Zn 0.06 0.40 -2.05; Zn -1.79 -1.29 0.22; Zn 1.60 -1.96 1.03; O -2.24 1.74 0.36; O 1.54 1.26 2.13; O -1.09 0.80 2.66; O 0.32 2.98 0.25; O -0.12 -1.29 -2.78; O -1.53 1.55 -2.19; O 1.28 1.87 -2.13; O 0.73 -1.72 2.70; O 1.36 -3.00 -0.65; O 3.21 -0.76 0.81; O -1.62 -2.88 -0.93; O -3.23 -0.65 -0.99; In -1.51 -1.45 2.75; Ga -3.05 1.18 -1.20", "its_own_atoms'_wavenumbers_cm⁻¹": [352, 264, 207], "trapped_electrons'_Kohn–Sham_level_from_the_conduction_edge_eV": {"r²SCAN": -0.32, "HSE06": -0.92, "DD-PBE0": -1.77, "HISS": -1.47, "HSE06, relaxed": -0.97}, "formation_energy_eV": {"r²SCAN": 1.34, "HSE06": 1.21, "DD-PBE0": 0.84, "HISS": 1.04, "HSE06, relaxed": 1.19}, "of_which_the_images'_correction_in_r²SCAN_eV": 0.08, "to_add_for_a_free_energy_eV": {"against": "1 bar of F₂ and 0.2 bar of O₂", "100 °C": -0.08}}], "between_the_charges'_forms_in_r²SCAN_Å": {"+1 and −1": 0.2}, "levels_from_the_conduction_edge_eV": {"(+1/−1)": {"r²SCAN": 0.92, "HSE06": 0.77, "DD-PBE0": 0.39, "HISS": 0.52, "HSE06, relaxed": 0.74}}, "stablest_of_these_charges_at_the_conduction_edge,_before_any_hop": {"r²SCAN": "+1", "HSE06": "+1", "DD-PBE0": "+1", "HISS": "+1", "HSE06, relaxed": "+1"}, "those_methods_agree_on_it": true, "formation_energy_of_this_site's_bare_vacancy,_before_any_settling_elsewhere,_by_charge_eV": {"+2": {"r²SCAN": 4.28, "HSE06": 4.5, "DD-PBE0": 5.34, "HISS": 5.56, "HSE06, relaxed": 4.53}, "0": {"r²SCAN": 4.16, "HSE06": 3.99, "DD-PBE0": 4.04, "HISS": 4.41, "HSE06, relaxed": 3.97}}, "energy_of_filling_it_from_½F₂,_with_electrons_at_the_conduction_edge_eV": {"from charge 0 to +1": {"r²SCAN": -4.66, "HSE06": -4.3, "DD-PBE0": -3.98, "HISS": -4.41, "HSE06, relaxed": -4.26}, "from charge +2 to +1": {"r²SCAN": -4.78, "HSE06": -4.81, "DD-PBE0": -5.27, "HISS": -5.56, "HSE06, relaxed": -4.82}}, "if_it_parts_into_that_vacancy_and_a_distant_ion": {"added_ions_compared_in_this_cell": 4, "formation_energy_of_the_lowest_at_−1_eV": {"r²SCAN": -3.01, "HSE06": -2.96, "DD-PBE0": -3.42, "HISS": -3.65, "HSE06, relaxed": -3.0}, "its_sum_with_the_neutral_vacancy's_eV": {"r²SCAN": 1.16, "HSE06": 1.02, "DD-PBE0": 0.62, "HISS": 0.76, "HSE06, relaxed": 0.97}, "that_sum_over_the_searched_form_at_−1_eV": {"r²SCAN": -0.19, "HSE06": -0.19, "DD-PBE0": -0.22, "HISS": -0.28, "HSE06, relaxed": -0.21}, "level_(+1/−1)_with_that_sum,_from_the_conduction_edge_eV": {"r²SCAN": 0.82, "HSE06": 0.67, "DD-PBE0": 0.28, "HISS": 0.38, "HSE06, relaxed": 0.63}}, "repeats": [{"method": "Exact exchange with RPA correlation in our DFT code, on r²SCAN's orbitals, with a screening cutoff of 200 eV and at the same k-point and structures. The program warns of so coarse a mesh, but in one InGaZnO₄ cell a 2×2×2 one moved a level and two barriers of vacancies or H by under 0.01 eV (about 1% of a barrier). The gap and the edge are G₀W₀'s, on r²SCAN, with a 2×2×2 mesh and a screening cutoff of 100 eV, and the images' correction is r²SCAN's.", "cell's_gap_eV": 2.82, "level_(+1/−1)_from_the_conduction_edge_eV": 0.43}], "notes": ["At charge −1, in r²SCAN, the highest filled level lies within 0.55 eV of the conduction edge, so in a larger cell the band may take its electrons.", "In r²SCAN, HSE06, DD-PBE0, HISS and relaxed HSE06 it's a shallow donor here, unless the ion can leave its site behind, and this form at −1 is at most metastable."], "note_on_the_runs": "A run of rough relaxations has up to four, with the time of all and the steps of the longest.", "run_times": ["rough r²SCAN relaxations of a search, in our DFT code, 24 runs (168 atoms): 53 to 1,723 s each on 4 vCPUs (AMD EPYC, Intel Xeon).", "relaxations with a learned potential, and not DFT (168 atoms): 8 s on one shared H100.", "r²SCAN relaxation and single point, in our DFT code, 2 runs (168 atoms): 391 to 421 s each on 8 vCPUs (Intel Xeon).", "single points in HSE06, DD-PBE0, HISS, with the search for lower states, in our DFT code, 2 runs (168 atoms): 51 to 71 s each on one H100.", "HSE06 relaxation and single point, in our DFT code, 2 runs (168 atoms): 23 to 37 s each on one H100.", "r²SCAN force constants by finite differences, in our DFT code, 3 runs (168 atoms): 256 to 475 s each on 8 vCPUs (AMD EPYC, Intel Xeon).", "the molecule F₂ in each method, with its modes, in our DFT code (2 atoms): 120 s on 8 vCPUs (AMD EPYC).", "the molecule O₂ in each method, in our DFT code (2 atoms): 231 s on 8 vCPUs (AMD EPYC).", "single point with r²SCAN, then GW, in our DFT code (168 atoms): 92 s on one H200.", "single point with r²SCAN, then the RPA, in our DFT code, 2 runs (168 atoms): 90 to 95 s each on one H100.", "r²SCAN relaxation and single point, in our DFT code (168 atoms): 17 s on one H100.", "single points in HSE06, DD-PBE0, HISS, with the search for lower states, in our DFT code (168 atoms): 39 s on one H200.", "HSE06 relaxation and single point, in our DFT code (168 atoms): 20 s on one H200.", "single points in r²SCAN, HSE06, DD-PBE0, HISS, with the search for lower states, in our DFT code (168 atoms): 146 s on one H100.", "single points in HSE06, with the search for lower states, in our DFT code (168 atoms): 40 s on one H100."]}